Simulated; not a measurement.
{"formula": "Sr4Ta2O9", "space_group": "P6_3/m", "property": "point defect", "of": {"defect": "Ti on Ta's site"}, "method": {"name": "r²SCAN supercell at one k-point, searched from several starting structures in PBEsol, corrected for its size, and set against HSE06's band edges", "program": "VASP 6.6.1, with our DFT code for the band edges and the permittivity, and pydefect 0.10.1 for the correction", "known_error": "Twenty-four acceptors' levels were 0.26 eV from measured ones on average, and mostly too deep; formation energies were 0.5 eV off for Schottky and Frenkel pairs, nearly all in halides, and a like calculation of neutral oxygen vacancies was 0.8 eV off."}, "notes": ["Charges from +1 to −2 were calculated, in a supercell of 90 atoms whose images lie 10.2 Å apart. There, at one mean-value k-point, away from Γ, VASP relaxed twelve defect structures with PBEsol, and then, with r²SCAN, the best at each charge that the defect held. A relaxation stops, often at its first step in the second functional, once it is predicted to gain under 4 meV more in the first or 8 meV in the second, and that gain is counted. One that runs out of steps may have up to 50 meV left. The size correction (after Kumagai and Oba) uses a static permittivity of 15 to 24 by axis.", "Where Ti has a partly filled d or f shell, its levels are less sure, since r²SCAN misplaces such a shell.", "The remaining notes are on the crystal's structure and ground state.", "In a wide-gap oxide of Ti, V, Nb, Ta, Mo or W, the gap in r²SCAN is typically 0 to 15% below the measured edge of absorption, by our tests."], "structure": {"cell": {"a": 5.885, "c": 15.69}, "sites": [["Sr", "2a", 0, 0, 0.25], ["Sr", "2b", 0, 0, 0], ["Sr", "4f", "1/3", "2/3", 0.1375], ["Ta", "4f", "1/3", "2/3", 0.6548], ["O", "6h", 0.4495, 0.04, 0.25], ["O", "12i", 0.0823, 0.3506, 0.6029]], "relaxed_in": "r²SCAN", "starting_structure": "a calculated one from the Alexandria database"}, "values": {"host_band_gap_eV": 5.89, "stable_charges": [1, -1, -2], "transition_levels": [{"charges": "+1/-1", "above_valence_band_eV": 1.31, "below_conduction_band_eV": 4.58}, {"charges": "-1/-2", "above_valence_band_eV": 5.3, "below_conduction_band_eV": 0.59}], "formation_energy_with_fermi_level_at_valence_band_top_eV": {"+1": 0.29, "0": 1.72, "-1": 2.91, "-2": 8.21}, "formation_energy_with_fermi_level_in_mid_gap_eV": -0.03, "growth_for_these_energies": {"favours_the_defect": "most", "chemical_potentials_from_elements_at_0_K_eV": {"Ti": -9.1, "Ta": -9.64}, "in_equilibrium_with": ["O₂ gas at 1000 K and 1 bar", "solid Sr₆Ta₂O₁₁ (structure by analogy)", "solid Sr₅Ta₄O₁₅ from the Materials Project", "solid Sr₂TiO₄ from the Materials Project"]}, "unpaired_electrons": {"+1": 0, "-1": 0, "-2": 1}, "capture_of_a_carrier": {"charge_before": 0, "captures": "electron", "zero_phonon_line_eV": 4.7, "relaxation_energy_eV": 1.61, "mean_phonon_energy_meV": 49, "huang_rhys_factor": null, "classical_barrier_to_nonradiative_capture_eV": 1.48, "emission_peak_if_radiative_eV": 3.09, "emission_width_at_300_K_eV": 0.77}}, "ground_state": {"method": "r²SCAN", "program": "our DFT code", "energy_above_hull_meV_per_atom": 7, "magnetic_order": "none"}, "notes_on_the_results": {"notes": ["Aligned by the mean electrostatic potential, HSE06's valence-band top lies 0.75 eV below r²SCAN's, and its conduction-band bottom 0.26 eV above r²SCAN's, whose gap is 4.88 eV with the supercell's settings. These values leave out spin–orbit coupling, which narrows the ground state's gap by 0.03 eV. Unless it is said below, a deep level stays put while those edges move, so its depth changes by that edge's shift.", "The level (+1/−1) takes more than one electron at once (negative U), and there the charge 0 lies 0.12 eV higher.", "At a charge of −1, it has 6 O at 1.86 to 2.21 Å, where Ta had 6 O at 1.89 to 2.15 Å, and one Sr atom has moved 1.3 Å towards the defect's site. At a charge of −2, with one unpaired electron and 71% of the atoms' spin on one Ti, it has 6 O at 1.95 to 2.19 Å, where Ta had 6 O at 1.89 to 2.15 Å, and one Sr atom has moved 1.6 Å towards the defect's site. At a charge of +1, it has 5 O at 1.76 to 2.02 Å, where Ta had 6 O at 1.89 to 2.15 Å (of which 1 O is now 2.48 Å away), and lies 0.4 Å off the site, and one O atom has moved 1.1 Å off its site, and two O have formed a bond of 1.50 Å.", "At a charge of 0 the defect can capture an electron from the conduction-band bottom, which frees 4.70 eV. The atoms then move, by 14.0 amu^½ Å in mass-weighted distance, and give 1.61 eV to phonons, so the emission peaks at 3.09 eV. Of that relaxation, 0.42 eV is the correction for the cell's size, mostly for the ions' polarisation beyond it. The motion and its forces are only those within the cell. By the forces that set off that motion, the phonons' mean energy is 49 meV, and so the Huang–Rhys factor is 33. That makes the band 0.66 eV wide at half its height in the cold, and 0.77 eV at 300 K. The two states' parabolas cross 1.5 eV up, which is the classical barrier to capture without light. Any error in HSE06's gap passes into these energies. This capture is at the level (0/−1), 1.19 eV above the valence-band top and 4.70 eV below the conduction-band bottom. That isn't among the levels above, since the state at a charge of 0 misses being stable by 0.12 eV where it comes nearest. In that state, with one unpaired electron and 82% of the atoms' spin on two O, it has 5 O at 1.81 to 2.15 Å, where Ta had 6 O at 1.89 to 2.15 Å (of which 1 O is now 2.39 Å away). Stiff modes rule the phonons' mean energy, and far softer ones the atoms' motion, so that Huang–Rhys factor can't be trusted. This isn't the light of a transition within Ti's own d or f shells, which wasn't calculated. The electron is taken from its band's edge, though by this method it first traps itself in this crystal, by 0.85 eV, which would lower the zero-phonon line by as much. In our tests in GaN, this method's emission peaks were 0.15 to 0.9 eV too low.", "O₂ is taken as no richer than at 1000 K and 1 bar, and all else is at 0 K. With the Fermi level less than 2.98 eV below the conduction-band bottom its energy is below zero, so it would form until it had pushed the Fermi level back.", "By this method, the last electron at a charge of −2 is bound hardly more deeply, if at all, than one that traps itself in the perfect crystal, which gains 0.85 eV with its self-interaction avoided. So it may belong or pass to the host, and that charge may not be stable. This Ti has no valence electron left to give once the defect's charge is −1, so at +1 the further holes are on the host's atoms. Only the nearest neighbours are listed, so longer bonds may be left out. In such a compound of Ta, HSE06's gap may be too wide as well as too narrow, and the levels' depths err with it. The edges' error also passes into the formation energies of charged states, and of those with a shallow or localised carrier.", "The remaining notes are on the crystal's structure and ground state.", "The crystal lies 7 meV per atom above another structure of this formula, one from Alexandria in space group P2_1/c."]}, "run_times": {"this_property": ["Our DFT code, HSE06 single point with band energies (30 atoms, 32 k-points, bands at 2 k-points): 2.7 min on 16 vCPUs (AMD EPYC).", "Our DFT code, r²SCAN single point with band energies (30 atoms, 50 k-points, bands at 4 k-points): 17 s on 4 vCPUs (AMD EPYC).", "Our DFT code, r²SCAN DFPT Γ-point phonons, permittivity and Born charges with their ground state (30 atoms, 32 k-points, further k-points of its own for the field's response): 62 s on 16 vCPUs (AMD EPYC).", "pydefect, finite-size charge corrections, 14 runs: 2 to 3 s each on 4 vCPUs (AMD EPYC), summing to 41 s.", "Its runs, timed or not, include those on the perfect crystal, and any on an element, but not those behind its hull of competing phases."]}}